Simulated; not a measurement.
{"series": "WCl2* → WCl* + Cl*, on the clean faces of conductors", "what_changes": "the face", "about": "These values are gathered from the members' own records, and the series may have further members that aren't given here. A pair of members is compared in the methods that have both. The methods disagree on it if two put it in opposite orders, each by more than any stated margin, and it's otherwise too close to tell if one is within that margin. Signs are counted likewise. A percentage is null where the mean size is within the margin. Agreement between methods doesn't show that they're right.", "quantities": [{"quantity": "the reaction's energy, in eV", "methods_and_checks": ["Plane-wave PAW DFT. rev-vdW-DF2 made the structures and vibrations, from starts that learned potentials proposed, and r²SCAN+rVV10, optB88-vdW and RPBE are single points on those structures. optB88-vdW is close kin to rev-vdW-DF2, so their agreement shows little, and RPBE has no dispersion, so it binds large fragments too weakly. A star marks what is adsorbed. Each fragment is alone in its cell on a clean face, where a film that grows is crowded and rough. Energies are electronic, with no zero-point energy unless they say so. Against 9 binding energies of H, O and small molecules on Ru, Rh and Ir, derived from measurements, the mean absolute error was 0.33 eV (29% of the mean size) in rev-vdW-DF2, 0.49 (43%) in r²SCAN+rVV10, 0.33 (29%) in optB88-vdW and 0.29 (25%) in RPBE. In rev-vdW-DF2, all of them were too strong. RPBE's error is mostly that of NH₃ and two alkanes, which it binds too weakly or not at all. In rev-vdW-DF2, 7 differences between them of over 0.2 eV (0.61 on average) were 25% off, and 100% had the right sign. So rev-vdW-DF2 missed our pass mark (0.2 eV and 25%, with differences under 50% off and 85% right in sign). Trends between faces are barely tested. No measured case had a halogen, a precursor or a large ligand, or was on Mo or a compound. In all 26 whole reactions that were checked against tabulated enthalpies (of metal halides, carbonyls and RuO₄), all four methods put the way from the gaseous precursor to the film too far uphill, by a mean 1.6 to 1.9 eV a molecule (47% to 57% of the mean size). Their spread doesn't show this error, and how it's shared among the steps is unknown."], "members": [{"member": "W(110)", "rev-vdW-DF2": 0.08, "r²SCAN+rVV10": -0.05, "optB88-vdW": 0.09, "RPBE": -0.1}, {"member": "tetragonal WSi₂(112)", "rev-vdW-DF2": -0.38, "r²SCAN+rVV10": -0.39, "optB88-vdW": -0.41, "RPBE": -0.55}], "agreement": {"margin": 0.05, "all methods but RPBE": {"on_each_member's_sign": {"agree": 1, "disagree": 0, "too_close_to_tell": 1}, "on_each_pair's_order": {"agree": 1, "disagree": 0}}, "all methods": {"on_each_member's_sign": {"agree": 1, "disagree": 1}, "on_each_pair's_order": {"agree": 1, "disagree": 0}}, "r²SCAN+rVV10 against rev-vdW-DF2": {"on_each_member's_sign": {"agree": 1, "disagree": 0, "too_close_to_tell": 1}, "on_each_pair's_order": {"agree": 1, "disagree": 0}, "mean_difference": -0.07, "mean_absolute_difference_as_percent_of_the_mean_size": 30.4, "mean_absolute_difference_in_changes_between_members_as_percent_of_their_mean_size": 26.1}, "optB88-vdW against rev-vdW-DF2": {"on_each_member's_sign": {"agree": 2, "disagree": 0}, "on_each_pair's_order": {"agree": 1, "disagree": 0}, "mean_difference": -0.01, "mean_absolute_difference_as_percent_of_the_mean_size": 8.7, "mean_absolute_difference_in_changes_between_members_as_percent_of_their_mean_size": 8.7}, "RPBE against rev-vdW-DF2": {"on_each_member's_sign": {"agree": 1, "disagree": 1}, "on_each_pair's_order": {"agree": 1, "disagree": 0}, "mean_difference": -0.175, "mean_absolute_difference_as_percent_of_the_mean_size": 76.1, "mean_absolute_difference_in_changes_between_members_as_percent_of_their_mean_size": 2.2}}}, {"quantity": "the barrier, as the rise from the reactants to the highest of them, the top and the products, in eV", "methods_and_checks": ["Plane-wave PAW DFT. rev-vdW-DF2 made the structures and vibrations, from starts that learned potentials proposed, and r²SCAN+rVV10, optB88-vdW and RPBE are single points on those structures. optB88-vdW is close kin to rev-vdW-DF2, so their agreement shows little, and RPBE has no dispersion, so it binds large fragments too weakly. A star marks what is adsorbed. Each fragment is alone in its cell on a clean face, where a film that grows is crowded and rough. Energies are electronic, with no zero-point energy unless they say so. Against 15 barriers of small molecules on Ru, Rh, Ir and NiAl, derived from measurements (three are those of functionals that match molecular beams, one of them RPBE), the mean absolute error was 0.41 eV (46% of the mean size) in rev-vdW-DF2, 0.50 (55%) in r²SCAN+rVV10, 0.35 (39%) in optB88-vdW and 0.16 (18%) in RPBE. On average rev-vdW-DF2 put the 7 from the gas 0.56 eV (77%) too low, the 5 splittings on the surface 0.29 eV (31%) too low and the 3 recombinations 0.28 eV (22%) too high. In rev-vdW-DF2, 29 differences between them of over 0.2 eV (0.87 on average) were 58% off, and 86% had the right sign. So rev-vdW-DF2 missed our pass mark (0.2 eV and 25%, with differences under 50% off and 85% right in sign). RPBE met it. Trends between faces are barely tested. No measured case had a halogen, a precursor or a large ligand, or was on Mo or a silicide. In all 26 whole reactions that were checked against tabulated enthalpies (of metal halides, carbonyls and RuO₄), all four methods put the way from the gaseous precursor to the film too far uphill, by a mean 1.6 to 1.9 eV a molecule (47% to 57% of the mean size). Their spread doesn't show this error, and how it's shared among the steps is unknown."], "members": [{"member": "W(110)", "rev-vdW-DF2": 0.74, "r²SCAN+rVV10": 0.8, "optB88-vdW": 0.75, "RPBE": 0.79}, {"member": "tetragonal WSi₂(112)", "rev-vdW-DF2": 0.02, "r²SCAN+rVV10": 0.02, "optB88-vdW": 0.01, "RPBE": 0.0}], "agreement": {"margin": 0.05, "all methods but RPBE": {"on_each_member's_sign": {"agree": 1, "disagree": 0, "too_close_to_tell": 1}, "on_each_pair's_order": {"agree": 1, "disagree": 0}}, "all methods": {"on_each_member's_sign": {"agree": 1, "disagree": 0, "too_close_to_tell": 1}, "on_each_pair's_order": {"agree": 1, "disagree": 0}}, "r²SCAN+rVV10 against rev-vdW-DF2": {"on_each_member's_sign": {"agree": 1, "disagree": 0, "too_close_to_tell": 1}, "on_each_pair's_order": {"agree": 1, "disagree": 0}, "mean_difference": 0.03, "mean_absolute_difference_as_percent_of_the_mean_size": 7.9, "mean_absolute_difference_in_changes_between_members_as_percent_of_their_mean_size": 8.3}, "optB88-vdW against rev-vdW-DF2": {"on_each_member's_sign": {"agree": 1, "disagree": 0, "too_close_to_tell": 1}, "on_each_pair's_order": {"agree": 1, "disagree": 0}, "mean_difference": 0.0, "mean_absolute_difference_as_percent_of_the_mean_size": 2.6, "mean_absolute_difference_in_changes_between_members_as_percent_of_their_mean_size": 2.8}, "RPBE against rev-vdW-DF2": {"on_each_member's_sign": {"agree": 1, "disagree": 0, "too_close_to_tell": 1}, "on_each_pair's_order": {"agree": 1, "disagree": 0}, "mean_difference": 0.015, "mean_absolute_difference_as_percent_of_the_mean_size": 9.2, "mean_absolute_difference_in_changes_between_members_as_percent_of_their_mean_size": 9.7}}}]}